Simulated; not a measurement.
{"formula": "C14H6BiClN2O4", "space_group": "P-1", "property": "orbital make-up of the electronic states", "method": {"name": "r²SCAN+rVV10, with Löwdin's projections of the states", "program": "our DFT code", "known_error": "In our tests on 61 crystals, our DFT code and VASP agreed within 0.05 eV on a centre and 1 point on a share nine times in ten, but another choice of orbitals often changes a share by 10 to 60% of itself, and typically moves a centre by 0.1 eV, or by 0.3 for an early metal's d and 0.7 for a metal's p."}, "notes": ["Our DFT code projects the states on free atoms' orbitals, made orthogonal by Löwdin's method, and our own script averages over energy, so counts and shares are approximate.", "A shell's centre is the mean energy of the middle 80% of its filled states, over all its element's atoms, and its marks are the means around their 10% and 90% points. Its count includes its share of the bonds, so a formally empty shell has one too.", "Energies are from the valence-band top, and states are counted down to −12 eV, or −17 for Bi 6s. A shell may have gaps between its marks, so its centre is a mean and needn't be a level. Weight in a distant band can pull a mark far out, and the centre too.", "The shares of the highest filled and the lowest empty state are means over any states that are degenerate with them. Those within 0.3 eV can differ, since a flatter band nearby can outweigh that state.", "The rest of the states lies in shells that aren't named, such as most elements' outer s, or in no orbital, as between the atoms.", "These states are calculated without spin–orbit coupling, which would split Bi 6p.", "The remaining notes are on the crystal's structure and ground state.", "The gap in r²SCAN+rVV10 is typically 20 to 30% too narrow, by our tests."], "caution": "Some of these results are doubtful; see the notes after them.", "values": {"filled_shells": {"Bi 6s": {"electrons_per_atom": 1.9, "centre_eV": -8.35, "lower_mark_eV": -11.3, "upper_mark_eV": -1.0}, "Bi 6p": {"electrons_per_atom": 1.4, "centre_eV": -3.73, "lower_mark_eV": -7.4, "upper_mark_eV": -1.7}, "C 2p": {"electrons_per_atom": 2.6, "centre_eV": -5.2, "lower_mark_eV": -10.2, "upper_mark_eV": -1.2}, "O 2p": {"electrons_per_atom": 4.7, "centre_eV": -3.02, "lower_mark_eV": -7.0, "upper_mark_eV": -0.5}, "N 2p": {"electrons_per_atom": 3.5, "centre_eV": -4.54, "lower_mark_eV": -9.7, "upper_mark_eV": -1.2}, "H 1s": {"electrons_per_atom": 0.7, "centre_eV": -5.75, "lower_mark_eV": -10.1, "upper_mark_eV": -3.1}, "Cl 3p": {"electrons_per_atom": 5.5, "centre_eV": -1.5, "lower_mark_eV": -3.0, "upper_mark_eV": -0.9}}, "shares_within_0.3_eV_of_the_valence_band_top_percent": {"O 2p": 38, "C 2p": 37, "Bi 6s": 8, "N 2p": 7, "Cl 3p": 5, "Bi 6p": 1, "the rest": 3}, "shares_within_0.3_eV_of_the_conduction_band_bottom_percent": {"C 2p": 66, "N 2p": 18, "O 2p": 7, "Bi 6p": 3, "Cl 3p": 2, "the rest": 4}, "shares_of_the_highest_filled_state_percent": {"O 2p": 50, "Bi 6s": 15, "C 2p": 12, "Cl 3p": 8, "N 2p": 8, "Bi 6p": 1, "the rest": 6}, "shares_of_the_lowest_empty_state_percent": {"C 2p": 55, "N 2p": 24, "Bi 6p": 7, "O 2p": 4, "Cl 3p": 4, "the rest": 4}}, "structure": {"cell": {"a": 8.599, "b": 8.983, "c": 9.752, "alpha": 110.34, "beta": 115.43, "gamma": 92.33}, "sites": [["Bi", "2i", 0.1267, 0.3091, 0.0251], ["C", "2i", 0.1542, 0.9264, 0.9367], ["C", "2i", 0.1452, 0.548, 0.4615], ["C", "2i", 0.1688, 0.7132, 0.5278], ["C", "2i", 0.2663, 0.7147, 0.2567], ["C", "2i", 0.2675, 0.3002, 0.4667], ["C", "2i", 0.282, 0.4698, 0.5304], ["C", "2i", 0.3393, 0.0107, 0.0744], ["C", "2i", 0.3316, 0.8143, 0.6669], ["C", "2i", 0.3676, 0.9857, 0.7357], ["C", "2i", 0.4111, 0.2372, 0.5356], ["C", "2i", 0.4314, 0.6558, 0.3311], ["C", "2i", 0.4675, 0.9265, 0.136], ["C", "2i", 0.4449, 0.5671, 0.6682], ["C", "2i", 0.4692, 0.7407, 0.7374], ["O", "2i", 0.0582, 0.0134, 0.8751], ["O", "2i", 0.1063, 0.7767, 0.8939], ["O", "2i", 0.1308, 0.6012, 0.1369], ["O", "2i", 0.2648, 0.8596, 0.31], ["N", "2i", 0.3724, 0.1718, 0.1356], ["N", "2i", 0.4168, 0.4961, 0.2665], ["H", "2i", 0.0225, 0.4729, 0.3529], ["H", "2i", 0.0647, 0.7701, 0.4713], ["H", "2i", 0.1451, 0.2194, 0.3615], ["H", "2i", 0.2656, 0.0481, 0.687], ["H", "2i", 0.4045, 0.1075, 0.4865], ["H", "2i", 0.4351, 0.7945, 0.081], ["Cl", "2i", 0.2504, 0.3595, 0.8475]], "relaxed_in": "r²SCAN+rVV10", "starting_structure": "a measured one from the Crystallography Open Database"}, "ground_state": {"method": "r²SCAN+rVV10", "program": "our DFT code", "energy_above_hull_meV_per_atom": 195, "magnetic_order": "none"}, "notes_on_the_results": {"notes": ["What a shell has below the lowest energy that is counted, as in the 2s bands of N, O and F, is left out, so its count can be short. That limit may run through a band here, so the marks and centres of C 2p and H 1s may depend on it.", "The remaining notes are on the crystal's structure and ground state.", "Its volume ends 7% smaller than in the measured structure from which it began. The calculation leaves out thermal and zero-point expansion."]}, "run_times": {"this_property": ["Our DFT code, r²SCAN+rVV10 single point with density of states (56 atoms, 36 k-points, 392-point k-mesh for the density of states): 3.2 min on 16 vCPUs (AMD EPYC)."]}}